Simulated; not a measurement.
{"formula": "CaInP", "space_group": "P3m1", "property": "relaxed structure and formation energy", "method": {"name": "r²SCAN+rVV10", "program": "dft"}, "notes": ["A learned potential took the relaxation's first steps, and DFT finished it. No distortion of lower symmetry was looked for, except any that an order of spins or orbitals brings, so the crystal may be unstable against one.", "The hull is built from a list of measured and predicted phases of these elements, in the same method. Most of those were relaxed by a learned potential and then loosely by DFT, which in a few left the potential's cell as it was.", "The formation energy is relative to fcc Ca, fcc In and black P (measured enthalpies usually start from red P or else from white P, which lies higher).", "Our list of phases has no other structure of this formula, so none was compared."], "caution": "Some of these results are doubtful; see the notes after them.", "structure": {"cell": {"a": 4.037, "c": 5.443}, "sites": [["Ca", "1a", 0, 0, 0], ["In", "1b", "1/3", "2/3", 0.4602], ["P", "1c", "2/3", "1/3", 0.7043]], "relaxed_in": "r²SCAN+rVV10", "before_relaxation": {"source": "a calculated one from the Alexandria database", "space_group": "P3m1", "cell": {"a": 4.071, "c": 5.502}, "sites": [["Ca", "1a", 0, 0, 0], ["In", "1b", "1/3", "2/3", 0.4638], ["P", "1c", "2/3", "1/3", 0.7111]]}}, "values": {"formation_energy_eV_per_atom": -0.813, "energy_above_hull_meV_per_atom": 109, "cohesive_energy_eV_per_atom": 3.62, "band_gap_eV": 0.72, "gap_is_direct": false, "least_direct_gap_eV": 1.49, "density_g_per_cm3": 4.02, "volume_Å3_per_atom": 25.61, "magnetic_order": "none", "dimensions_of_bonding": 3, "is_polar": true, "nearest_neighbours_Å": {"In–P": 2.68, "Ca–P": 2.83}, "neighbours": {"Ca": "3 P at 2.83 Å and 3 In at 3.42 Å", "In": "3 P at 2.68 Å and 3 Ca at 3.42 Å", "P": "3 In at 2.68 Å and 3 Ca at 2.83 Å [PIn₃Ca₃ octahedron, angles 86 to 98°]"}, "lowest_mixture_of_other_formulas": [{"formula": "Ca3InP3", "space_group": "Pnma", "share_of_atoms": 0.467, "formation_energy_eV_per_atom": -1.169, "structure_is_from": "the Materials Project"}, {"formula": "CaIn2P2", "space_group": "P6_3/mmc", "share_of_atoms": 0.333, "formation_energy_eV_per_atom": -0.772, "structure_is_from": "the Materials Project"}, {"formula": "CaIn2", "space_group": "P6_3/mmc", "share_of_atoms": 0.2, "formation_energy_eV_per_atom": -0.596, "structure_is_from": "the Materials Project"}], "energy_above_that_mixture_meV_per_atom": 109}, "notes_on_the_results": {"notes": ["Through its 3 P, Ca shares edges with 3 In, and corners with 6 Ca (Ca–P–Ca 91°) and 3 In. Through its 3 P, In shares edges with 3 Ca, and corners with 3 Ca and 6 In (In–P–In 98°).", "No moments survive from a start with parallel spins.", "The band gap is indirect, from A to a point near k = (0.42, 0, 0.13). The least direct gap lies at A. Here k is in the reciprocal axes of the conventional cell.", "At its size, the gap in r²SCAN+rVV10 is typically 20 to 40% too narrow, by our tests, and can be under half the real one."], "on_the_method": {"known_error": "On compounds with a large volume per atom in our tests, it missed measured formation enthalpies by 0.06 eV per atom and volumes by 1.7% on average. Its competing phases and elements may have used any of our builds. Put on one zero, their energies agreed within 0.13 meV per atom in nine of ten, but about one magnetic run in fifty ended in another state."}}, "run_times": {"relaxation_and_ground_state": ["The learned potential PET-MAD, first guess at the structure, which DFT may not use (3 atoms): 7 s on 4 vCPUs (AMD EPYC).", "r²SCAN+rVV10 single point, 2 runs (3 atoms): 7 s (486 k-points) and 8 s (144 k-points, spin-polarised) on 4 vCPUs (Intel Xeon).", "r²SCAN+rVV10 relaxation (3 atoms, 288 k-points, 5 steps): 10 s on 4 vCPUs (Intel Xeon).", "r²SCAN+rVV10 single point with band energies, 3 runs (3 atoms, 288 k-points): from 6 s (bands at 33 k-points) to 18 s (bands at 209 k-points) on 4 vCPUs (Intel Xeon), summing to 34 s.", "Together these used 4.4 vCPU-minutes."]}}